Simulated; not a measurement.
{"formula": "Gd(SO4)Cl", "space_group": "P2_1/c", "property": "effective masses", "method": {"name": "r²SCAN without spin–orbit coupling or phonons, as the bare bands' conductivity masses, averaged over each edge's carriers at 300 K", "program": "The DFT code and BoltzTraP2 26.3.1", "known_error": "We have no test on magnets or on bands as narrow as its electrons', whose masses depend strongly on the functional, and whose real carriers often hop as small polarons."}, "notes": ["A carrier's mass is the harmonic mean over directions.", "The distance to the next band is the least at one k-point, among the states within 0.1 eV of the edge.", "Spin–orbit coupling on its heavy atoms can change the masses markedly.", "The moments are held in their order, which a real crystal may have lost at 300 K. Another order, even of nearly the same energy, can halve or double a heavy mass.", "Values are capped at 50 mₑ. A heavier mass is only rough, and the interpolation's noise can make it far too light.", "Coordinates of k are in the reciprocal axes of the conventional cell.", "The remaining notes are on the crystal's structure and ground state.", "The gap in r²SCAN is typically 20 to 30% too narrow, by our tests.", "r²SCAN can choose the wrong magnetic order, or give one to a crystal that really has none."], "caution": "Some of these results are doubtful; see the notes after them.", "values": {"electron_mass_mₑ": "over 50", "electron_masses_by_direction_mₑ": {"at 19° from [101]": "over 50", "along b": "over 50", "along [10−1]": "over 50"}, "electron_density_of_states_mass_mₑ": "over 50", "conduction_bottom_at": "zone-boundary point k = (0, 0.5, 0)", "distance_to_the_next_conduction_band_of_its_spin_eV": 0.0, "hole_mass_mₑ": 2.4, "hole_masses_by_direction_mₑ": {"along b": 0.99, "at 5° from a": 5.9, "at 5° from the normal to the ab plane": 14}, "hole_density_of_states_mass_mₑ": 4.0, "effective_density_of_valence_states_at_300_K_per_cm3": 2e+20, "valence_top_at": "zone-boundary point k = (0.5, 0, 0)", "distance_to_the_next_valence_band_of_its_spin_eV": 0.0}, "structure": {"cell": {"a": 9.469, "b": 6.579, "c": 6.811, "beta": 104.99}, "sites": [["Gd", "4e", 0.2363, 0.0967, 0.1737], ["S", "4e", 0.3571, 0.5597, 0.2089], ["Cl", "4e", 0.0302, 0.1367, 0.8058], ["O", "4e", 0.2796, 0.0721, 0.5323], ["O", "4e", 0.281, 0.7458, 0.6961], ["O", "4e", 0.3462, 0.0579, 0.889], ["O", "4e", 0.4919, 0.0896, 0.2972]], "relaxed_in": "r²SCAN", "starting_structure": "a calculated one from the Materials Project"}, "ground_state": {"method": "r²SCAN", "program": "dft", "energy_above_hull_meV_per_atom": 0, "magnetic_order": "antiferromagnetic", "kind_of_order_is_decided_in_this_method": false}, "notes_on_the_results": {"notes": ["The conduction band comes within 0.02 eV of its bottom at the zone-boundary point k = (0.5, 0, 0) too.", "Electrons, whose edge lies at the zone-boundary point k = (0, 0.5, 0): 880 mₑ at 19° from [101], 900 along b and 960 along [10−1], with a harmonic mean of 910. Their band comes within 0.02 eV of that edge at the zone-boundary point k = (0.5, 0, 0), where the gap counts as direct. Their density-of-states mass, with all bands and valleys, is 64 mₑ. At the edge's own wavevector, the next band of its spin lies 0.01 eV higher. Among the states within 0.1 eV of the edge, that vertical distance falls to zero.", "HSE06 puts the conduction bottom at zone-boundary point k = (0.5, 0, −0.5), so the electrons' masses may differ from these.", "The gap of these bands, 3.52 eV, is well under HSE06's, 6.04, so their edges may be other states than the real ones, or have other shapes.", "The conduction bottom is probably gadolinium's empty 4f level, as it chiefly was in 161 of the 162 similar crystals with such heavy electrons whose edges we analysed. The electrons' masses then depend strongly on where that level falls, and in one repeat a second code's was nearly three times as heavy.", "A check of the slopes at some points suggests that the interpolation makes the electrons about 12% too heavy.", "The remaining notes are on the crystal's structure and ground state.", "The magnetic order is undecided, since the lowest states are too close to rank with confidence.", "The gap depends on the order: in r²SCAN and on the same k-points, another state, with a net moment of 3.5 μB per formula unit, has a gap that is 0.05 eV narrower."]}, "run_times": {"this_property": ["r²SCAN single point with band energies, 8 runs (28 atoms, 90 k-points, spin-polarised): from 31 s (bands at 1 k-point) to 2.2 min (bands at 263 k-points) on 16 vCPUs (AMD EPYC), summing to 12 min.", "BoltzTraP2, band interpolation and Boltzmann transport (28 atoms, 32 bands, 592 irreducible k-points): 16 s on 4 vCPUs (AMD EPYC).", "Together these used 3.1 vCPU-hours."]}}